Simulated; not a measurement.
{"formula": "MgTa2O6", "space_group": "P4_2/mnm", "property": "phonon spectrum", "method": {"name": "harmonic phonons by finite displacements in r²SCAN", "program": "The DFT code for the forces and phonopy 4.13 for the interpolation, with our own scripts for the force constants and sums", "known_error": "In our tests of r²SCAN on insulators without moments, the highest optical frequency at Γ, without any longitudinal shift, was typically 1.3% from the measured one (91 crystals) and the entropy at 298 K 1.2% (62), with nine in ten within about 6 and 4%, but one soft polar mode was 30% too low."}, "notes": ["The force constants are from frozen waves at 8 distinct wavevectors, on a superlattice that is at least 13 Å across.", "The LO–TO splitting is from Born charges and ε∞ found by perturbation theory with r²SCAN.", "The sums over the modes are given whether or not the crystal survives to each temperature, and leave out anharmonicity and thermal expansion.", "An instability between the calculated wavevectors could be missed, as could a weak one to a uniform strain.", "The Debye temperature is that of a Debye spectrum with the same mean frequency, and can lie far from the usual one, which rests on the sound waves.", "The dispersion's lines are in the reciprocal axes of the conventional cell, and run from Γ up to the wave that doubles the primitive cell. A point with * is interpolated, which is least sure for the lowest branches, and can make a real mode imaginary. At ζ = 0 the longitudinal modes have their shift for that direction.", "The values leave out spin–orbit coupling.", "The remaining notes are on the crystal's structure and ground state.", "A real form can lie above another if it is made at high pressure or temperature. DFT can also misrank two forms, as r²SCAN puts rutile above anatase, and hcp Co above bcc.", "In a wide-gap oxide of Ti, V, Nb, Ta, Mo or W, the gap in r²SCAN is typically 0 to 15% below the measured edge of absorption, by our tests."], "values": {"has_imaginary_modes": false, "highest_frequency_cm-1": 891, "optical_frequencies_at_gamma_cm-1": [25, 25, 129, 138, 151, 151, 177, 177, 206, 213, 214, 214, 222, 246, 248, 248, 276, 276, 277, 304, 304, 323, 323, 329, 366, 374, 408, 419, 419, 436, 438, 441, 441, 444, 444, 473, 521, 521, 536, 559, 565, 565, 572, 572, 624, 638, 698, 699, 733, 866, 891], "frequencies_at_zone_boundary_cm-1": {"M": [21, 21, 65, 65, 96, 96, 126, 126, 140, 140, 237, 237, 246, 246, 247, 247, 257, 257, 310, 310, 311, 311, 313, 313, 327, 327, 361, 361, 369, 369, 377, 377, 398, 398, 451, 451, 456, 456, 463, 463, 507, 507, 543, 543, 565, 565, 580, 580, 687, 687, 827, 827, 842, 842], "Z": [29, 29, 55, 55, 118, 118, 120, 120, 158, 158, 179, 179, 207, 207, 221, 221, 243, 243, 282, 282, 287, 287, 313, 313, 315, 315, 372, 372, 420, 420, 426, 426, 441, 441, 456, 456, 456, 456, 507, 507, 536, 536, 568, 568, 573, 573, 631, 631, 698, 698, 735, 735, 887, 887], "A": [30, 30, 69, 69, 117, 117, 128, 128, 151, 151, 212, 212, 246, 246, 247, 247, 251, 251, 269, 269, 311, 311, 327, 327, 352, 352, 364, 364, 377, 377, 400, 400, 408, 408, 436, 436, 437, 437, 498, 498, 504, 504, 505, 505, 577, 577, 579, 579, 687, 687, 829, 829, 840, 840], "X": [52, 52, 109, 109, 128, 128, 133, 133, 145, 145, 191, 191, 233, 233, 245, 245, 259, 259, 275, 275, 304, 304, 319, 319, 325, 325, 365, 365, 388, 388, 398, 398, 419, 419, 425, 425, 464, 464, 484, 484, 535, 535, 572, 572, 598, 598, 629, 629, 674, 674, 816, 816, 851, 851], "R": [65, 65, 101, 101, 127, 127, 129, 129, 178, 178, 183, 183, 220, 220, 232, 232, 253, 253, 273, 273, 287, 287, 310, 310, 343, 343, 373, 373, 391, 391, 402, 402, 425, 425, 434, 434, 454, 454, 509, 509, 516, 516, 569, 569, 597, 597, 629, 629, 674, 674, 819, 819, 846, 846]}, "dispersion_cm-1": {"(ζ, 0, 0)": {"ζ = 0": [0, 0, 0, 25, 25, 129, 138, 151, 151, 177, 177, 206, 213, 214, 222, 246, 248, 248, 268, 276, 277, 299, 304, 316, 323, 329, 366, 374, 382, 408, 419, 419, 436, 438, 441, 441, 444, 451, 473, 521, 536, 559, 565, 565, 566, 572, 624, 638, 698, 699, 733, 812, 866, 891], "ζ = 1/4*": [48, 51, 61, 80, 95, 125, 134, 138, 158, 166, 173, 208, 218, 220, 233, 235, 249, 273, 279, 281, 295, 305, 309, 309, 315, 318, 365, 376, 386, 389, 411, 421, 423, 433, 434, 440, 452, 456, 472, 505, 535, 544, 551, 574, 574, 604, 622, 636, 686, 687, 763, 819, 854, 881], "ζ = 1/2": [52, 52, 109, 109, 128, 128, 133, 133, 145, 145, 191, 191, 233, 233, 245, 245, 259, 259, 275, 275, 304, 304, 319, 319, 325, 325, 365, 365, 388, 388, 398, 398, 419, 419, 425, 425, 464, 464, 484, 484, 535, 535, 572, 572, 598, 598, 629, 629, 674, 674, 816, 816, 851, 851]}, "(ζ, ζ, 0)": {"ζ = 0": [0, 0, 0, 25, 25, 129, 138, 151, 151, 177, 177, 206, 213, 214, 222, 246, 248, 248, 268, 276, 277, 299, 304, 316, 323, 329, 366, 374, 382, 408, 419, 419, 436, 438, 441, 441, 444, 451, 473, 521, 536, 559, 565, 565, 566, 572, 624, 638, 698, 699, 733, 812, 866, 891], "ζ = 1/4": [23, 51, 51, 77, 122, 130, 130, 137, 142, 157, 194, 207, 225, 229, 239, 260, 260, 272, 277, 278, 285, 298, 307, 308, 326, 333, 365, 372, 379, 379, 402, 407, 420, 421, 429, 451, 452, 456, 463, 513, 520, 532, 544, 565, 576, 591, 609, 625, 672, 693, 789, 830, 844, 867], "ζ = 1/2": [21, 21, 65, 65, 96, 96, 126, 126, 140, 140, 237, 237, 246, 246, 247, 247, 257, 257, 310, 310, 311, 311, 313, 313, 327, 327, 361, 361, 369, 369, 377, 377, 398, 398, 451, 451, 456, 456, 463, 463, 507, 507, 543, 543, 565, 565, 580, 580, 687, 687, 827, 827, 842, 842]}, "(0, 0, ζ)": {"ζ = 0": [0, 0, 0, 25, 25, 129, 138, 151, 151, 177, 177, 206, 213, 214, 214, 222, 246, 248, 248, 276, 276, 304, 304, 323, 323, 329, 366, 366, 408, 419, 419, 436, 438, 441, 441, 444, 444, 473, 521, 521, 535, 536, 565, 565, 572, 572, 624, 638, 698, 699, 733, 736, 884, 891], "ζ = 1/4*": [24, 24, 37, 37, 65, 135, 138, 138, 143, 176, 176, 182, 203, 221, 221, 233, 243, 243, 251, 280, 280, 307, 307, 317, 321, 321, 369, 370, 415, 419, 419, 435, 441, 441, 442, 449, 449, 468, 514, 514, 535, 536, 567, 567, 573, 573, 626, 636, 698, 699, 733, 736, 885, 890], "ζ = 1/2": [29, 29, 55, 55, 118, 118, 120, 120, 158, 158, 179, 179, 207, 207, 221, 221, 243, 243, 282, 282, 287, 287, 313, 313, 315, 315, 372, 372, 420, 420, 426, 426, 441, 441, 456, 456, 456, 456, 507, 507, 536, 536, 568, 568, 573, 573, 631, 631, 698, 698, 735, 735, 887, 887]}}, "density_of_states": {"bin_width_cm-1": 50, "percent_of_modes": [2, 5, 9, 5, 8, 11, 8, 8, 11, 6, 6, 6, 3, 4, 0, 1, 4, 2]}, "mean_frequency_cm-1": 380, "mean_frequency_by_element_cm-1": {"Mg": 309, "Ta": 167, "O": 463}, "debye_temperature_of_the_mean_frequency_K": 729, "widest_gap_cm-1": 34, "branch_groups": [{"branches": 48, "range_cm-1": [0, 638], "kinetic_energy_percent": {"O": 63, "Ta": 25, "Mg": 12}}, {"branches": 2, "range_cm-1": [671, 699], "kinetic_energy_percent": {"O": 98}}, {"branches": 4, "range_cm-1": [733, 891], "kinetic_energy_percent": {"O": 97}}], "zero_point_energy_meV_per_atom": 70.7, "vibrational_free_energy_meV_per_atom": {"50 K": 70, "100 K": 69, "200 K": 60, "298 K": 45, "600 K": -38, "1000 K": -202}, "vibrational_entropy_J_per_K_mol_atoms": {"50 K": 1.5, "100 K": 4.6, "200 K": 11.9, "298 K": 18.5, "600 K": 33.2, "1000 K": 45.3}, "isochoric_heat_capacity_J_per_K_mol_atoms": {"50 K": 2.6, "100 K": 6.9, "200 K": 14.4, "298 K": 18.5, "600 K": 22.9, "1000 K": 24.2}, "isochoric_specific_heat_at_298_K_J_per_g_K": 0.346, "mean_on_site_force_constant_N_per_m": {"Mg": 149, "Ta": 466, "O": 236}, "rms_displacement_along_one_axis_at_298_K_Å": {"Mg": 0.074, "Ta": 0.077, "O": 0.073}, "rms_displacement_along_one_axis_at_0_K_Å": {"Mg": 0.05, "Ta": 0.03, "O": 0.053}, "rms_displacement_by_axis_at_298_K_Å": {"Mg": {"c": 0.064, "perpendicular to c": 0.078}, "Ta": {"c": 0.061, "perpendicular to c": 0.084}, "O": {"c": 0.068, "perpendicular to c": 0.076}}}, "structure": {"cell": {"a": 4.724, "c": 9.191}, "sites": [["Mg", "2a", 0, 0, 0], ["Ta", "4e", 0, 0, 0.3322], ["O", "4f", 0.3106, 0.3106, 0], ["O", "8j", 0.2977, 0.2977, 0.3244]], "relaxed_in": "r²SCAN", "starting_structure": "a measured one from the Crystallography Open Database"}, "ground_state": {"method": "r²SCAN", "program": "dft", "energy_above_hull_meV_per_atom": 6, "magnetic_order": "none"}, "notes_on_the_results": {"notes": ["The optical frequencies at Γ are without the shift of the longitudinal modes, which takes none above the highest.", "The zone's boundary is listed only where a wave doubles the cell. The softest mode there has 100% of its kinetic energy on Ta, and moves the atoms mostly perpendicular to c. Ta moves furthest.", "The remaining notes are on the crystal's structure and ground state.", "The crystal lies 6 meV per atom above another structure of this formula, one built by analogy with a form of CdTa₂O₆, in space group Pbcn."]}, "run_times": {"this_property": ["r²SCAN single point, 11 runs (18 atoms, 64 k-points): 9 to 20 s each on 4 vCPUs (AMD EPYC), summing to 3.2 min.", "r²SCAN single point, 49 runs: from 12 s (36 atoms, 32 k-points) to 36 s (72 atoms, 16 k-points) on 16 vCPUs (AMD EPYC), summing to 17 min.", "r²SCAN DFPT permittivity and Born charges with their ground state (18 atoms, 75 k-points, further k-points of its own for the field's response): 29 s on 4 vCPUs (Intel Xeon 6975P-C).", "phonopy, phonon spectrum and thermal properties from given force constants (18 atoms): 4 s on 4 vCPUs (AMD EPYC).", "phonopy, phonon density of states from given force constants (18 atoms): 2 s on 4 vCPUs (AMD EPYC).", "phonopy, phonon dispersion from given force constants (18 atoms): 2 s on 4 vCPUs (AMD EPYC).", "Together these used 4.7 vCPU-hours."]}}